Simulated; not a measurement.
{"formula": "BaOs4Sb12", "space_group": "Im-3", "property": "electric field gradients and quadrupole couplings", "method": {"name": "r²SCAN", "program": "dft", "known_error": "These runs use's own PAW data, which differ from the ground state's."}, "notes": ["The gradients are for atoms at rest. Vzz is the tensor's principal value of largest size. A coupling is the size of eQVzz/h, for the isotope's tabulated quadrupole moment Q (Stone, IAEA, INDC(NDS)-0833, 2021).", "Spin–orbit coupling is left out, which can move the gradients at and beside Os and Sb. In our tests it moved some heavy elements' by next to nothing, and Bi's in Bi₂Se₃ by over half.", "We haven't compared a gradient at Os with measurement, so the known error doesn't cover it."], "caution": "Some of these results are doubtful; see the notes after them.", "values": {"sites": {"Ba": {"Vzz_1e21_V_per_m2": 0.0}, "Os": {"Vzz_1e21_V_per_m2": 11.5, "asymmetry": 0.0, "Vzz_axis": "along ⟨111⟩", "isotope": "189Os", "quadrupole_coupling_size_MHz": 238, "highest_NQR_line_MHz": 119}, "Sb": {"Vzz_1e21_V_per_m2": -20.8, "asymmetry": 0.48, "isotope": "121Sb", "quadrupole_coupling_size_MHz": 273, "highest_NQR_line_MHz": 78.7}}}, "structure": {"cell": {"a": 9.402}, "sites": [["Ba", "2a", 0, 0, 0], ["Os", "8c", 0.25, 0.25, 0.25], ["Sb", "24g", 0, 0.1586, 0.3433]], "relaxed_in": "r²SCAN", "starting_structure": "a calculated one from the Materials Project"}, "ground_state": {"method": "r²SCAN", "program": "dft", "energy_above_hull_meV_per_atom": 0, "magnetic_order": "none"}, "notes_on_the_results": {"notes": ["Among the atoms of Os, Vzz lies along 4 different directions.", "By Löwdin's projections in the DFT code, Os's d orbitals hold 7.36 electrons, and dxy + dx²−y² − (dxz + dyz)/2 − dz² is +0.01, with z along the axis of Vzz. These counts move charge from anions to cations, so they compare only between sites with like neighbours, and to about 0.03 electron. A positive imbalance makes Vzz more positive, but uneven p orbitals, which aren't counted, often outweigh it.", "At Sb, a coarser mesh of k-points may change the gradient by up to a quarter, or by 0.04 × 10²¹ V/m² where it is small.", "The remaining notes are on the crystal's structure and ground state.", "The ground state's Fermi level lies about 0.8 eV below a gap of about 0.8 eV, with 2 holes between them for every 17 atoms."]}, "run_times": {"this_property": ["r²SCAN single point with electric field gradients (17 atoms, 8×8×8 k-mesh): 1.8 min on 4 vCPUs (Intel Xeon).", "r²SCAN single point with electric field gradients on a coarser k-mesh as a check (17 atoms, 6×6×6 k-mesh): 74 s on 4 vCPUs (Intel Xeon).", "r²SCAN single point (17 atoms, 6×6×6 k-mesh): 39 s on 4 vCPUs (AMD EPYC).", "Together these used 15 vCPU-minutes."]}}